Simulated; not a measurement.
{"formula": "SrHfBi3", "space_group": "Pbcm", "property": "relaxed structure and formation energy", "method": {"name": "r²SCAN+rVV10", "program": "dft"}, "notes": ["A learned potential took the relaxation's first steps, and DFT finished it. No distortion of lower symmetry was looked for, except any that an order of spins or orbitals brings, so the crystal may be unstable against one.", "The hull is built from a list of measured and predicted phases of these elements, in the same method. Most of those were relaxed by a learned potential and then loosely by DFT, which in a few left the potential's cell as it was.", "In our tests the cohesive energies of 22 transition metals missed by 0.4 eV per atom on average, and a compound carries its elements' errors in proportion.", "Without spin–orbit coupling, which lowers free atoms of Tl, Pb, Bi and Po, the cohesive energy is too high.", "The states at the Fermi level are averaged over about 0.1 eV.", "A label such as Bi1 counts that element's sites, in the structure's order.", "The formation energy is relative to fcc Sr (ferromagnetic in r²SCAN+rVV10, unlike the real metal; the moments lower that metal by about 8 meV per Sr atom), hcp Hf and rhombohedral Bi.", "Our list of phases has no other structure of this formula, so none was compared."], "values": {"formation_energy_eV_per_atom": -0.528, "energy_above_hull_meV_per_atom": 22, "cohesive_energy_eV_per_atom": 3.78, "band_gap_eV": 0.0, "states_at_fermi_level_per_eV_per_atom": 0.51, "unenhanced_sommerfeld_coefficient_mJ_per_K2_per_mol_of_atoms": 1.21, "density_g_per_cm3": 9.47, "volume_Å3_per_atom": 31.31, "magnetic_order": "none", "formation_energy_with_spin_orbit_eV_per_atom": -0.528, "band_gap_with_spin_orbit_eV": 0.0, "states_at_fermi_level_with_spin_orbit_per_eV_per_atom": 0.5, "dimensions_of_bonding": 3, "is_polar": false, "nearest_neighbours_Å": {"Hf–Bi": 2.96, "Bi–Bi": 3.29, "Sr–Bi": 3.51}, "neighbours": {"Sr": "9 Bi at 3.51 to 3.57 Å", "Hf": "6 Bi (2 at 2.96, 2 at 2.97 and 2 at 2.99 Å) and 2 Hf at 3.30 Å", "Bi1": "4 Bi (2 at 3.29 and 2 at 3.30 Å) and 4 Sr (2 at 3.55 and 2 at 3.56 Å)", "Bi2": "2 Hf at 2.97 Å (67° apart), 1 Bi at 3.34 Å and 4 Sr (1 at 3.51, 2 at 3.56 and 1 at 3.57 Å)", "Bi3": "4 Hf (2 at 2.96 and 2 at 2.99 Å), 1 Bi at 3.34 Å and 1 Sr at 3.53 Å"}, "lowest_mixture_of_other_formulas": [{"formula": "SrBi2", "space_group": "P2_1/m", "share_of_atoms": 0.6, "formation_energy_eV_per_atom": -0.726, "structure_is_by_analogy": true}, {"formula": "HfBi", "space_group": "Cmcm", "share_of_atoms": 0.4, "formation_energy_eV_per_atom": -0.286, "structure_is_from": "the Materials Project"}], "energy_above_that_mixture_meV_per_atom": 22}, "structure": {"cell": {"a": 14.434, "b": 6.569, "c": 6.603}, "sites": [["Sr", "4d", 0.1862, 0.017, 0.25], ["Hf", "4c", 0.5888, 0.25, 0], ["Bi", "4c", 0.9949, 0.25, 0], ["Bi", "4d", 0.2782, 0.5124, 0.25], ["Bi", "4d", 0.4262, 0.1222, 0.25]], "relaxed_in": "r²SCAN+rVV10", "before_relaxation": {"source": "a calculated one from the Alexandria database", "space_group": "Pbcm", "cell": {"a": 14.602, "b": 6.593, "c": 6.7}, "sites": [["Sr", "4d", 0.1863, 0.0164, 0.25], ["Hf", "4c", 0.5901, 0.25, 0], ["Bi", "4c", 0.9946, 0.25, 0], ["Bi", "4d", 0.2771, 0.5114, 0.25], ["Bi", "4d", 0.4268, 0.1259, 0.25]]}}, "notes_on_the_results": {"notes": ["The values with spin–orbit coupling rest on a further run, with no atom moved. All the others leave it out. The coupling's change in the states at the Fermi level is only rough, above all near a band's edge, since its tetrahedra aren't corrected for the bands' curvature.", "No lower state came from starting with parallel or opposed spins."], "on_the_method": {"known_error": "On compounds with a large volume per atom in our tests, it missed measured formation enthalpies by 0.06 eV per atom and volumes by 1.7% on average. Its competing phases and elements may have used any of our builds. Put on one zero, their energies agreed within 0.13 meV per atom in nine of ten, but about one magnetic run in fifty ended in another state."}}, "run_times": {"relaxation_and_ground_state": ["The learned potential PET-MAD, first guess at the structure, which DFT may not use (20 atoms): 12 s on 4 vCPUs (AMD EPYC).", "r²SCAN+rVV10 single point (20 atoms, 18 k-points, spin-polarised): 1.7 min on 4 vCPUs (Intel Xeon).", "r²SCAN+rVV10 single point, 10 runs: from 14 s (20 atoms, 60 k-points, light settings) to 1.9 min (40 atoms, 32 k-points, spin-polarised, light settings) on 16 vCPUs (Intel Xeon), summing to 7.9 min.", "r²SCAN+rVV10 relaxation (20 atoms, 64 k-points, 7 steps): 18 s on 16 vCPUs (AMD EPYC).", "r²SCAN+rVV10 single point with band energies (20 atoms, 72 k-points, bands at 99 k-points): 63 s on 16 vCPUs (Intel Xeon).", "r²SCAN+rVV10 single point with density of states (20 atoms, 36 k-points, 288-point k-mesh for the density of states): 45 s on 16 vCPUs (Intel Xeon).", "r²SCAN+rVV10+SOC single point with density of states (20 atoms, 36 k-points, 288-point k-mesh for the density of states): 2.7 min on 16 vCPUs (Intel Xeon).", "Together these used 3.5 vCPU-hours."]}}